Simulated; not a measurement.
{"film": "amorphous In–Ga–Zn oxide (In:Ga:Zn = 1:3:6)", "defect": "an oxygen vacancy", "method": "Plane-wave PAW DFT in VASP 6.6.1, with the potentials In_d, Ga_d_GW, Zn, O and H, at 450 eV, in a periodic amorphous cell of about 72 metal atoms, made self-consistent at the one k-point (¼, ¼, ¼). Each run begins with a rough one in PBEsol, which in a charged cell gives a BRMIX warning, as it starts from neutral atoms. Every run is a single point at a structure that r²SCAN relaxed in our DFT code, in a cell that a learned potential had quenched. A defect's structure is a minimum from a search about one site. It needn't be the lowest there, nor its charge the stable one. The cell has one defect for about 100 O, and a uniform background cancels any charge. Its O are matched to the perfect film's by the least movement, which also names any vacant site, and a distance from the defect is from the nearest of that site and its H. r²SCAN and LAK are meta-GGAs, and HSE06 is a screened hybrid. A shift is a core electron's binding energy, as XPS sees it, less its element's mean in the perfect cell. An initial-state shift has no hole, and is that of the depth of r²SCAN's 1s level, for the metals too. A shift with the hole comes from the cost in total energy of taking an electron from one atom's O 1s, In 3d, Ga 2p or Zn 2p shell and out of the cell, while the valence electrons relax, without spin, and the atoms and the other core electrons are held. That cost less the 1s level's depth is set against its mean over eight O, or two atoms of that metal, drawn at random from the perfect cell, and the difference is added to the initial-state shift. A defect's cell is aligned with the perfect one on the levels of the half of the atoms that lie furthest from the defect. The atoms described are any hydroxyl's O, the nearest metal to any H on metal and, where electrons are trapped, the nearby metal or pair of metals whose spheres gain most s electrons in r²SCAN. Beside an H, those must also match the metals that hold the electrons in our DFT code. If that leaves no O or no metal, the most changed one is added, which is that within 4 Å whose 1s level the defect moves most, up or down. In, Ga and Zn count as bonded to O within 2.65, 2.35 and 2.5 Å, and to H within 2.45, 2.2 and 2.25, and H to O within 1.3.", "film's_making": "The film is modelled by 8 cubic, periodic and stoichiometric cells of 154 atoms, with no surface and no hydrogen of their own. A learned potential cooled each from a melt, at 10 K/ps from 1,900 to 700 K, at no pressure. r²SCAN relaxed the cells to zero pressure, though a cube keeps a shear stress of about 1 GPa, and aged them: it put a vacancy (neutral, and +2) or a proton at each O, or a hydride beside each metal atom, relaxed, undid that and relaxed again, and kept any form that was over 0.04 eV lower with no O–O or metal–metal bond. A wider search can still find lower ones. A sputtered or ALD film isn't made so, and its structure may differ.", "known_errors": "An initial-state shift can have the wrong sign beside a defect: in our first 450 or so defects, r²SCAN's hole added 0.4 to 1.0 eV at a hydroxyl, and took 0.3 to 1.0 eV from a metal with trapped electrons, 0.2 ± 0.1 from a hydride's metal and 0.1 ± 0.2 from an O beside a vacancy. Beside a charged defect that was alone, with no free carriers, the shifts would be roughly 0.2 eV higher for each positive charge and lower for each negative one, which can be 100% of them, and that isn't added. The few drawn atoms leave the zero of the shifts with a hole unsure by about 0.04 eV, or 8% of a shift of 0.5 eV. In five defects' cells, a cutoff of 600 eV or four k-points moved r²SCAN's shifts by at most 0.01 eV, or 2% of their mean size. Between gases, such shifts were within about 5% of those of PySCF with all electrons, though each metal had only two or three gases. No larger cell was tried, and no second code has repeated a film.", "lab_check": "Against hydroxyls' measured O 1s shifts in eight crystalline hydroxides and oxyhydroxides, r²SCAN's were 14% (0.16 eV) off on average, mostly too small, which passes our bar of 25%. LAK's and HSE06's were 12% off. In amorphous InGaZnO₄, ZnGa₂O₄ and ZnAl₂O₄, seven separations of O 1s from a metal's line, less the same in that metal's own oxide, were 92% (0.23 eV) off in r²SCAN, which misses that bar, though the sources themselves scatter by 0.1 to 0.3 eV. The shifts of metal–metal bonds in GaSe and InSe had the right sign and were 33% too small, but are too few for a test. No shift at a vacancy or a hydride was checked.", "series": "XPS shifts: oxygen vacancies in amorphous In–Ga–Zn oxide (In:Ga:Zn = 1:3:6)", "cell": {"name": "cell 4, site 108", "atoms_with_no_defect": "In7 Ga21 Zn42 O84", "side_Å": 12.47, "film's_density_g/cm³": 5.44}, "charge": "+2", "metals_about_the_vacant_site_in_the_perfect_film": "InGa2Zn", "atoms_within_4_Å_of_the_defect_or_described_below,_by_their_numbers_in_this_cell,_xyz_in_Å": "the vacant site: 0.00 0.00 0.00; Zn 37: -2.29 0.30 0.16; In 0: 1.06 1.91 1.39; O 126: 0.32 2.40 -1.03; O 97: 2.47 0.97 0.30; O 73: -0.12 -2.58 1.00; Ga 20: 0.94 -2.60 -0.48; Ga 12: 0.11 1.35 -2.51; O 135: -2.49 -1.44 -0.56; O 93: 0.11 -2.20 -2.05; O 147: -1.37 0.22 -2.70; Ga 21: -1.54 -1.51 -2.19; O 122: 0.41 0.85 3.00; O 124: -2.46 0.84 1.93; O 103: 2.63 -1.81 -0.63; O 82: -2.53 1.87 -0.89; O 114: 1.38 0.21 -3.17; Zn 32: -1.28 0.09 3.23; Zn 54: -1.98 -3.07 0.50; Zn 57: 3.62 -0.55 0.80; Zn 35: -1.30 3.52 -0.50; O 139: -0.29 3.52 1.47; Zn 62: 3.13 2.20 -1.03", "about_this_form": ["A wider search in r²SCAN has since found a lower form at this site and charge."], "atoms": [{"line": "O 1s of atom 73", "is": "the most changed O within 4 Å", "neighbours_(and_how_many_O_each_metal_has)": "Ga at 1.82 Å (4 O), Zn at 1.95 Å (4 O), Zn at 1.99 Å (4 O)", "from_the_defect_Å": 2.77, "in_the_perfect_film": "Ga at 1.87 Å (4 O), Zn at 1.95 Å (4 O), Zn at 2.10 Å (4 O), Zn at 2.11 Å (4 O)", "moved_from_there_Å": 0.22, "initial-state_shift_in_r²SCAN_eV": 0.14, "of_which_the_change_from_the_perfect_film_eV": -0.5, "shift_with_the_hole_eV": {"r²SCAN": 0.15, "LAK": 0.17, "HSE06": 0.17}}, {"line": "Zn 2p of atom 37", "is": "the most changed metal within 4 Å", "neighbours": "O at 1.85, 1.90 and 1.91 Å; nearest metal Zn at 2.97 Å", "from_the_defect_Å": 2.32, "in_the_perfect_film": "O at 1.87, 1.97, 1.98 and 2.02 Å; nearest metal Ga at 3.02 Å", "moved_from_there_Å": 0.35, "initial-state_shift_in_r²SCAN_eV": 0.94, "of_which_the_change_from_the_perfect_film_eV": 0.82, "shift_with_the_hole_eV": {"r²SCAN": 0.82, "LAK": 0.81, "HSE06": 0.88}}], "other_atoms_within_4_Å": {"columns": "the atom (and its neighbours), its distance from the defect in Å, its initial-state shift in r²SCAN, and the change in that from the perfect film, in eV", "rows": ["In 0 (5 O, was 6 O) 2.59 0.40 0.19", "O 126 (InGaZn2) 2.63 0.23 0.37", "O 97 (InZn2) 2.67 -0.22 0.39", "Ga 20 (4 O) 2.81 0.30 -0.12", "Ga 12 (4 O) 2.86 -0.01 -0.13", "O 135 (InGaZn2) 2.93 0.87 0.12", "O 93 (Ga2Zn) 3.01 -0.21 -0.14", "O 147 (Ga2Zn, was Ga2Zn2) 3.04 -0.08 -0.40", "Ga 21 (4 O) 3.07 0.03 -0.17", "O 122 (InZn2) 3.14 -0.36 0.08", "O 124 (GaZn2) 3.24 0.18 0.19", "O 103 (In2GaZn) 3.26 0.60 -0.07", "O 82 (Zn4) 3.27 0.11 0.14", "O 114 (InGaZn) 3.46 -0.54 -0.24", "Zn 32 (4 O) 3.48 0.02 0.22", "Zn 54 (4 O) 3.69 0.17 -0.30", "Zn 57 (4 O) 3.75 0.31 0.08", "Zn 35 (5 O) 3.78 -0.08 0.35", "O 139 (InGaZn2) 3.83 0.56 0.10", "Zn 62 (4 O) 3.96 -0.04 0.27"]}, "initial-state_shifts_in_r²SCAN_of_the_cell's_83_O": {"mean_change_from_the_perfect_film_of_the_12_within_4_Å_eV": 0.0, "greatest_eV": {"here": 0.87, "at_the_same_sites_in_the_perfect_film": 0.88}, "number_over_+0.8_eV": {"here": 2, "at_the_same_sites_in_the_perfect_film": 1}}, "rough_addition_to_the_shifts_beside_the_defect_if_it_were_alone,_with_no_background_or_free_carriers,_as_a_point_charge_in_the_film's_calculated_static_permittivity_eV": 0.46, "mean_seconds_for_one_hole_on_16_vCPUs,_with_the_last_two_starting_from_r²SCAN's_orbitals": {"the start in PBEsol": 166, "r²SCAN": 222, "LAK": 267, "HSE06": 1992}, "run_times": ["r²SCAN ground state, with core levels and field gradients, in VASP, 2 runs (153 to 154 atoms): 477 to 820 s each on 16 vCPUs (AMD EPYC, Intel Xeon).", "single points with a core hole in r²SCAN, then LAK, then HSE06, in VASP, 2 runs (153 atoms): 2,408 to 2,890 s each on 16 vCPUs (AMD EPYC).", "LAK ground state, with core levels and field gradients, in VASP (153 atoms): 734 s on 16 vCPUs (AMD EPYC).", "HSE06 ground state, with core levels and field gradients, in VASP (153 atoms): 1,897 s on 16 vCPUs (AMD EPYC)."]}